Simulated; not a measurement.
{"formula": "Na2PbRh2O6", "space_group": "C2/m", "property": "electric field gradients and quadrupole couplings", "method": {"name": "r²SCAN", "program": "dft", "known_error": "In our tests on 74 crystals, 83 quadrupole couplings of various elements lay typically 10% from the measured ones, and within 25% four times in five, though small ones can be far off."}, "notes": ["The gradients are for atoms at rest. Vzz is the tensor's principal value of largest size. A coupling is the size of eQVzz/h, for the isotope's tabulated quadrupole moment Q (Stone, IAEA, INDC(NDS)-0833, 2021). A site's number counts its element's sites in the structure's order.", "Spin–orbit coupling is left out, which can move the gradients at and beside Pb. In our tests it moved some heavy elements' by next to nothing, and Bi's in Bi₂Se₃ by over half.", "We haven't compared a gradient at Pb with measurement, so the known error doesn't cover it.", "The remaining notes are on the crystal's structure and ground state.", "In our tests on compounds of Rh, Ir, Pd, Pt or Au with oxygen or a halogen, the gap in r²SCAN was typically 30 to 50% narrower than HSE06's, which may itself be too wide."], "caution": "Some of these results are doubtful; see the notes after them.", "values": {"sites": {"Na": {"Vzz_1e21_V_per_m2": 0.83, "asymmetry": 0.92, "Vzz_axis": "at 89° to its shortest bond (to O)", "isotope": "23Na", "quadrupole_coupling_size_MHz": 2.09, "highest_NQR_line_MHz": 1.18}, "Pb": {"Vzz_1e21_V_per_m2": 25.3, "asymmetry": 0.21}, "Rh": {"Vzz_1e21_V_per_m2": -2.11, "asymmetry": 0.72}, "O1": {"Vzz_1e21_V_per_m2": -3.95, "asymmetry": 0.3, "isotope": "17O", "quadrupole_coupling_size_MHz": 2.45, "highest_NQR_line_MHz": 0.722}, "O2": {"Vzz_1e21_V_per_m2": -4.59, "asymmetry": 0.7, "isotope": "17O", "quadrupole_coupling_size_MHz": 2.84, "highest_NQR_line_MHz": 0.79}}}, "structure": {"cell": {"a": 5.433, "b": 9.624, "c": 5.722, "beta": 110.06}, "sites": [["Na", "4g", 0, 0.1704, 0], ["Pb", "2c", 0, 0, 0.5], ["Rh", "4h", 0, 0.3339, 0.5], ["O", "4i", 0.2811, 0, 0.3005], ["O", "8j", 0.2425, 0.181, 0.6952]], "relaxed_in": "r²SCAN", "starting_structure": "a calculated one from the Alexandria database"}, "ground_state": {"method": "r²SCAN", "program": "dft", "energy_above_hull_meV_per_atom": 31, "magnetic_order": "none"}, "notes_on_the_results": {"notes": ["Where the asymmetry is near 1, Vzz's sign and axis say little."]}, "run_times": {"this_property": ["r²SCAN single point with electric field gradients (11 atoms, 294 k-points): 28 s on 4 vCPUs (Intel Xeon)."]}}